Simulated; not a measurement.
{"formula": "YZnPO", "space_group": "R-3m", "property": "point defect", "of": {"defect": "Al on Zn's site"}, "method": {"name": "r²SCAN supercell at one k-point, searched from several starting structures in PBEsol, corrected for its size, and set against HSE06's band edges", "program": "VASP 6.6.1, with our DFT code for the band edges and the permittivity, and pydefect 0.10.1 for the correction", "known_error": "Twenty donors' levels were 0.15 eV from measured ones on average, but the seven deeper than 0.1 eV were 0.4 off and the worst 1.4; formation energies were 0.5 eV off for Schottky and Frenkel pairs, nearly all in halides, and a like calculation of neutral oxygen vacancies was 0.8 eV off."}, "notes": ["Charges from +1 to −1 were calculated, in a supercell of 56 atoms whose images lie 10.3 Å apart. There, at one mean-value k-point, away from Γ, VASP relaxed ten defect structures with PBEsol, and then, with r²SCAN, the best at each charge that the defect held. A relaxation stops, often at its first step in the second functional, once it is predicted to gain under 4 meV more in the first or 8 meV in the second, and that gain is counted. One that runs out of steps may have up to 50 meV left. The size correction (after Kumagai and Oba) uses a static permittivity of 16 to 21 by axis.", "O₂ is taken as no richer than at 1000 K and 1 bar, and all else is at 0 K.", "The remaining notes are on the crystal's structure and ground state.", "The gap in r²SCAN is typically 20 to 30% too narrow, by our tests."], "caution": "Some of these results are doubtful; see the notes after them.", "structure": {"cell": {"a": 3.875, "c": 30.299}, "sites": [["Y", "6c", 0, 0, 0.1203], ["Zn", "6c", 0, 0, 0.3037], ["P", "6c", 0, 0, 0.3877], ["O", "6c", 0, 0, 0.1945]], "relaxed_in": "r²SCAN", "starting_structure": "a calculated one from the Materials Project"}, "values": {"host_band_gap_eV": 2.04, "stable_charges": [1, 0, -1], "transition_levels": [{"charges": "+1/0", "above_valence_band_eV": 1.81, "below_conduction_band_eV": 0.23}, {"charges": "0/-1", "above_valence_band_eV": 1.85, "below_conduction_band_eV": 0.19}], "formation_energy_with_fermi_level_at_valence_band_top_eV": {"+1": 0.48, "0": 2.3, "-1": 4.15}, "formation_energy_with_fermi_level_in_mid_gap_eV": 1.51, "growth_for_these_energies": {"favours_the_defect": "most", "chemical_potentials_from_elements_at_0_K_eV": {"Al": -1.44, "Zn": 0.0}, "in_equilibrium_with": ["elemental Zn", "solid YZn₃P₃ from the Materials Project", "solid YP from the Materials Project", "solid Y₃Al₅O₁₂ from the Materials Project"]}, "unpaired_electrons": {"+1": 0, "0": 1, "-1": 0}, "capture_of_a_carrier": {"charge_before": 0, "captures": "hole", "zero_phonon_line_eV": 1.81, "relaxation_energy_eV": 0.57, "mean_phonon_energy_meV": 50, "huang_rhys_factor": 11.5, "classical_barrier_to_nonradiative_capture_eV": 0.67, "emission_peak_if_radiative_eV": 1.24, "emission_width_at_300_K_eV": 0.46}}, "ground_state": {"method": "r²SCAN", "program": "our DFT code", "energy_above_hull_meV_per_atom": 0, "magnetic_order": "none"}, "notes_on_the_results": {"notes": ["Aligned by the mean electrostatic potential, HSE06's valence-band top lies 0.29 eV below r²SCAN's, and its conduction-band bottom 0.18 eV above r²SCAN's, whose gap is 1.57 eV with the supercell's settings. Unless it is said below, a deep level stays put while those edges move, so its depth changes by that edge's shift.", "At a charge of +1, it has 4 P at 2.34 to 2.42 Å and 3 Zn at 2.91 Å, where Zn had 4 P at 2.36 to 2.54 Å and 3 Zn at 2.87 Å. At a charge of 0, with one unpaired electron and 62% of the atoms' spin on six Y, it has 4 P at 2.33 to 2.40 Å and 3 Zn at 2.91 Å, where Zn had 4 P at 2.36 to 2.54 Å and 3 Zn at 2.87 Å. At a charge of −1, it has 4 P at 2.31 to 2.39 Å and 3 Zn at 2.90 to 2.93 Å, where Zn had 4 P at 2.36 to 2.54 Å and 3 Zn at 2.87 Å.", "At a charge of 0 the defect can capture a hole from the valence-band top, which frees 1.81 eV. The atoms then move, by 1.9 amu^½ Å in mass-weighted distance, and give 0.57 eV to phonons, so the emission peaks at 1.24 eV. By the forces that set off that motion, the phonons' mean energy is 50 meV, and so the Huang–Rhys factor is 11. That makes the band 0.40 eV wide at half its height in the cold, and 0.46 eV at 300 K. The two states' parabolas cross 0.67 eV up, which is the classical barrier to capture without light. Any error in HSE06's gap passes into these energies. Stiff modes rule the phonons' mean energy, so the Huang–Rhys factor is a lower bound. In our tests in GaN, this method's emission peaks were 0.15 to 0.9 eV too low.", "The charge 0 is stable by only 0.02 eV, which is within this method's error, so it may not be stable at all. Only the nearest neighbours are listed, so longer bonds may be left out.", "The remaining notes are on the crystal's structure and ground state.", "Learned potentials relaxed some other structures of this formula and put them higher, and DFT didn't calculate them, so one may still be lower."]}, "run_times": {"this_property": ["Our DFT code, r²SCAN single point (8 atoms, 100 k-points): 6 s on 4 vCPUs (AMD EPYC).", "Our DFT code, HSE06 single point with band energies (8 atoms, 100 k-points, bands at 2 k-points): 32 s on 16 vCPUs (AMD EPYC).", "Our DFT code, r²SCAN single point with band energies (8 atoms, 169 k-points, bands at 4 k-points): 7 s on 4 vCPUs (AMD EPYC).", "Our DFT code, r²SCAN DFPT Γ-point phonons, permittivity and Born charges with their ground state (8 atoms, 121 k-points, further k-points of its own for the field's response): 25 s on 16 vCPUs (AMD EPYC).", "pydefect, finite-size charge corrections, 12 runs: 2 to 3 s each on 4 vCPUs (AMD EPYC), summing to 35 s.", "Its runs, timed or not, include those on the perfect crystal, and any on an element, but not those behind its hull of competing phases."]}}